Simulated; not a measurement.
{"formula": "BaSb2B2O7", "space_group": "R32", "property": "point defect", "of": {"defect": "Sm on Sb's site"}, "method": {"name": "r²SCAN supercell at one k-point, searched from several starting structures in PBEsol, relaxed in VASP, given its energies by single points in our DFT code, corrected for its size, and set against HSE06's band edges, with the 4f electrons of Sm held in the core, as many as Sm³⁺ has", "program": "VASP 6.6.1 for the supercells' structures, with our DFT code for their energies, our DFT code for the band edges and the permittivity, and pydefect 0.10.1 for the correction", "known_error": "This sort of defect wasn't checked systematically, but donors' levels deeper than 0.1 eV were 0.4 eV from measured ones on average, and anion vacancies' 0.6 eV; any level at which the 4f shell of Sm gains or loses an electron is missing, and so is any charge that needs one, and localised holes were up to 0.8 eV too deep; formation energies were 0.5 eV off for Schottky and Frenkel pairs, nearly all in halides, and a like calculation of neutral oxygen vacancies was 0.8 eV off. All those tests but the oxygen vacancies' had VASP's energies for the supercells, and not our DFT code's. The cells weren't relaxed again in our DFT code, which would usually change the energies only slightly. A capture's relaxation and emission peak are more sensitive to that."}, "notes": ["Charges from +2 to −2 were calculated, in a supercell of 72 atoms whose images lie 10.2 Å apart. There, at one mean-value k-point, away from Γ, VASP relaxed 14 defect structures with PBEsol, and then, with r²SCAN, the best at each charge that the defect held. A relaxation stops, often at its first step in the second functional, once it is predicted to gain under 4 meV more in the first or 8 meV in the second, and that gain is counted. One that runs out of steps may have up to 50 meV left. The size correction (after Kumagai and Oba) uses a static permittivity of 12.1 to 14.1 by axis.", "The 4f electrons of Sm are held in the core, so any band edge, level or trapping that they would bring is left out.", "O₂ is taken as no richer than at 1000 K and 1 bar, and all else is at 0 K.", "An electron that might trap itself beside it wasn't sought. Only the nearest neighbours are listed, so longer bonds may be left out. HSE06 often makes so wide a gap too narrow, by a few tenths of an eV or, in the widest, by over 2 eV, so levels may lie further from one edge or both than is given, and one just inside the true gap may be missed. The edges' error also passes into the formation energies of charged states, and of those with a shallow or localised carrier.", "The remaining notes are on the crystal's structure and ground state.", "The gap in r²SCAN is typically 20 to 30% too narrow, by our tests."], "caution": "Some of these results are doubtful; see the notes after them.", "values": {"host_band_gap_eV": 3.59, "stable_charges": null, "transition_levels": [{"charges": "+1/0", "above_valence_band_eV": 0.56, "below_conduction_band_eV": 3.03, "kind": "hole localised at the defect"}], "formation_energy_with_fermi_level_at_valence_band_top_eV": {"+2": null, "+1": 1.93, "0": 2.49}, "formation_energy_with_fermi_level_in_mid_gap_eV": 2.49, "growth_for_these_energies": {"favours_the_defect": "most", "chemical_potentials_from_elements_at_0_K_eV": {"Sm": -6.5, "Sb": 0.0}, "in_equilibrium_with": ["the phases into which the crystal would decompose, in its place", "solid Sb₂O₃ from the Materials Project", "solid Sm₃Sb₅O₁₂ from the Materials Project"]}, "unpaired_electrons_outside_4f_shells": {"+1": 1, "0": 0}, "capture_of_a_carrier": {"charge_before": 1, "captures": "electron", "zero_phonon_line_eV": 3.03, "relaxation_energy_eV": 1.3, "mean_phonon_energy_meV": 81, "huang_rhys_factor": null, "classical_barrier_to_nonradiative_capture_eV": 0.58, "emission_peak_if_radiative_eV": 1.73, "emission_width_at_300_K_eV": 0.8}}, "structure": {"cell": {"a": 5.102, "c": 22.035}, "sites": [["Ba", "3a", 0, 0, 0], ["Sb", "6c", 0, 0, 0.209], ["B", "6c", 0, 0, 0.4337], ["O", "3b", 0, 0, 0.5], ["O", "18f", 0.0282, 0.5672, 0.0749]], "relaxed_in": "r²SCAN", "starting_structure": "a calculated one, made by putting other elements into a structure from the Materials Project or the Crystallography Open Database and relaxing it with the learned potential PET-OMat"}, "ground_state": {"method": "r²SCAN", "program": "our DFT code", "energy_above_hull_meV_per_atom": 8, "magnetic_order": "none"}, "notes_on_the_results": {"notes": ["Aligned by the mean electrostatic potential, HSE06's valence-band top lies 0.48 eV below r²SCAN's, and its conduction-band bottom 0.18 eV above r²SCAN's, whose gap is 2.93 eV with the supercell's settings. These values leave out spin–orbit coupling, which hardly changes the ground state's gap. Unless it is said below, a deep level stays put while those edges move, so its depth changes by that edge's shift.", "The formation energies and levels are from single points in our DFT code with r²SCAN, at the same k-point, on the structures that VASP relaxed: the perfect cell's and the defect's at charges of +2, +1 and 0, and also as the trapped hole distorts it. The elements' energies are our DFT code's too, as the chemical potentials are. The structures, the spins, the orbitals that decide which states count and the relaxation that follows a capture are VASP's. So are r²SCAN's own gap and band edges above, and the energy by which the perfect crystal traps a carrier, which therefore compares only roughly with the energies here. Our DFT code holds the 4f electrons of Sm in the core too, with an f projector that was set by agreement with VASP.", "At the level (+1/0) the hole is localised on a single O (one with 1 B, 2 Ba and 1 Sm neighbours). Its energy is taken from the orbital that it empties, in the distorted cell with that orbital filled, since r²SCAN would spread it out, and moves with the valence-band top from r²SCAN to HSE06.", "At a charge of 0, it has 6 O at 2.18 to 2.60 Å, where Sb had 3 O at 1.95 Å. At a charge of +1 the defect has the localised hole. 62% of its orbital is on one O, with 23% on another O nearby. The first O's bond to B, of 1.42 Å, lengthens by 0.03 Å, its bond to Sm, of 2.18 Å, lengthens by 0.13 Å, and its 2 bonds to Ba, of 2.66 to 3.05 Å, lengthen by between 0.10 and 0.48 Å. The O moves 0.31 Å relative to those neighbours.", "At a charge of +2 it or the atoms near it can rearrange, but the best such structure that was found didn't come out stable: it has 6 O at 2.16 to 2.56 Å, where Sb had 3 O at 1.95 Å, and lies 0.3 Å off the site, and one O atom has moved 1.1 Å towards the defect's site, and two O have formed a bond of 1.54 Å.", "These energies put the crystal 8 meV per atom above its competing phases of other formulas, which is within the functional's error, so it is taken as level with them, which narrows the chemical potentials' range or fixes them.", "At a charge of +1 the defect can capture an electron from the conduction-band bottom, which frees 3.03 eV. The atoms then move, by 5.1 amu^½ Å in mass-weighted distance, and give 1.30 eV to phonons, so the emission peaks at 1.73 eV. Of that relaxation, 0.35 eV is the correction for the cell's size, mostly for the ions' polarisation beyond it. The motion and its forces are only those within the cell. By the forces that set off that motion, the phonons' mean energy is 81 meV, and so the Huang–Rhys factor is 16. That makes the band 0.76 eV wide at half its height in the cold, and 0.80 eV at 300 K. The two states' parabolas cross 0.58 eV up, which is the classical barrier to capture without light. Any error in HSE06's gap passes into these energies. Stiff modes rule the phonons' mean energy, and far softer ones the atoms' motion, so that Huang–Rhys factor can't be trusted. This isn't the light of a transition within Sm's own d or f shells, which wasn't calculated. In our tests in GaN, this method's emission peaks were 0.15 to 0.9 eV too low.", "By this method a hole also traps itself in the perfect crystal, by 0.18 eV, so no more than the rest of its depth binds it to the defect.", "With two or more holes, this defect may have a lower structure than the search found, since the atoms around it can then bond or move in more ways than were tried. So the values that this is likeliest to change aren't given, and the others are for the structures that were found."]}, "run_times": {"this_property": ["Our DFT code, r²SCAN single point (12 atoms, 64 k-points): 6 s on 4 vCPUs (AMD EPYC).", "Our DFT code, HSE06 single point with band energies (12 atoms, 64 k-points, bands at 4 k-points): 79 s on 16 vCPUs (Intel Xeon).", "Our DFT code, r²SCAN single point with band energies (12 atoms, 108 k-points, bands at 4 k-points): 10 s on 4 vCPUs (Intel Xeon).", "Our DFT code, r²SCAN DFPT Γ-point phonons, permittivity and Born charges with their ground state (12 atoms, 64 k-points, further k-points of its own for the field's response): 96 s on 4 vCPUs (Intel Xeon Platinum 8175M).", "Our DFT code, r²SCAN DFPT Γ-point phonons with their ground state (12 atoms, 196 k-points): 26 s on 16 vCPUs (Intel Xeon).", "pydefect, finite-size charge corrections, 20 runs: 2 to 5 s each on 4 vCPUs, summing to 54 s.", "Our DFT code, r²SCAN single point, 4 runs (72 atoms, 1 k-point): from 25 s (charged cell) to 83 s on 16 vCPUs (Intel Xeon), summing to 3.4 min.", "Our DFT code, r²SCAN single point (72 atoms, 1 k-point): 27 s on 4 vCPUs (Intel Xeon).", "Our DFT code, r²SCAN single point with band energies (12 atoms, 108 k-points, bands at 16 k-points): 28 s on 4 vCPUs (Intel Xeon).", "Its runs, timed or not, include those on the perfect crystal, and any on an element, but not those behind its hull of competing phases."]}}